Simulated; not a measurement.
{"formula": "Li4CrW2SbO12", "space_group": "P1", "property": "effective masses", "method": {"name": "r²SCAN+U without spin–orbit coupling or phonons, as the bare bands' conductivity masses, averaged over each edge's carriers at 300 K", "program": "The DFT code and BoltzTraP2 26.3.1"}, "notes": ["A carrier's mass is the harmonic mean over directions.", "The distance to the next band is the least at one k-point, among the states within 0.1 eV of the edge.", "Spin–orbit coupling on its heavy atoms can change the masses markedly.", "The moments are held in their order, which a real crystal may have lost at 300 K. Another order, even of nearly the same energy, can halve or double a heavy mass.", "Values are capped at 50 mₑ. A heavier mass is only rough, and the interpolation's noise can make it far too light.", "The calculated cell is nearly 4 copies of a smaller one. That folds the bands, so the next band can be the same one, brought from another wavevector.", "These masses can depend strongly on the U, and with the same U two codes differed by a quarter in one of our tests. Real carriers in such a crystal may hop as small polarons, which are left out.", "The remaining notes are on the crystal's structure and ground state.", "In our tests on oxides, the gap in r²SCAN with a U missed measured ones by 0.5 eV on average, and was about as often too wide as too narrow.", "r²SCAN+U can choose the wrong magnetic order, or give one to a crystal that really has none."], "caution": "Some of these results are doubtful; see the notes after them.", "structure": {"cell": {"a": 5.067, "b": 5.359, "c": 7.37, "alpha": 85.74, "beta": 89.96, "gamma": 89.98}, "sites": [["Li", "1a", 0, 0, 0], ["Li", "1a", 0.0068, 0.992, 0.4687], ["Li", "1a", 0.5011, 0.6459, 0.0646], ["Li", "1a", 0.5093, 0.5285, 0.4727], ["Cr", "1a", 0.0025, 0.5789, 0.2711], ["W", "1a", 0.0094, 0.5731, 0.771], ["W", "1a", 0.5002, 0.0898, 0.2673], ["Sb", "1a", 0.5069, 0.0804, 0.7657], ["O", "1a", 0.1219, 0.5931, 0.0133], ["O", "1a", 0.1871, 0.896, 0.7067], ["O", "1a", 0.2016, 0.2686, 0.3329], ["O", "1a", 0.3133, 0.7836, 0.3271], ["O", "1a", 0.3216, 0.4026, 0.7048], ["O", "1a", 0.3767, 0.0784, 0.0183], ["O", "1a", 0.6382, 0.0912, 0.5178], ["O", "1a", 0.6821, 0.3922, 0.2177], ["O", "1a", 0.703, 0.7744, 0.8433], ["O", "1a", 0.8035, 0.8953, 0.2164], ["O", "1a", 0.8239, 0.2723, 0.8377], ["O", "1a", 0.8861, 0.5926, 0.5313]], "relaxed_in": "r²SCAN+U (U = 1 eV on Cr and 3 eV on W)", "starting_structure": "a calculated one from the Alexandria database"}, "values": {"electron_mass_mₑ": 0.85, "electron_masses_by_direction_mₑ": {"at 17° from the normal to the bc plane": 0.73, "at 7° from b": 0.82, "at 15° from c": 1.0}, "electron_density_of_states_mass_mₑ": 0.82, "effective_density_of_conduction_states_at_300_K_per_cm3": 1.9e+19, "distance_to_the_next_conduction_band_of_its_spin_eV": 0.48, "hole_mass_mₑ": 4.5, "hole_masses_by_direction_mₑ": {"at 6° from the normal to the bc plane": 2.0, "at 6° from b": 5.8, "normal to the ab plane": "over 50"}, "hole_density_of_states_mass_mₑ": 6.2, "effective_density_of_valence_states_at_300_K_per_cm3": 3.9e+20, "distance_to_the_next_valence_band_of_its_spin_eV": 0.2}, "ground_state": {"method": "r²SCAN+U", "program": "dft", "energy_above_hull_meV_per_atom": 44, "magnetic_order": "antiferromagnetic"}, "notes_on_the_results": {"notes": ["Holes: 2.03 mₑ at 6° from the normal to the bc plane, 5.80 at 6° from b and 3100 normal to the ab plane, with a harmonic mean of 4.51. Their density-of-states mass, with all bands and valleys, is 6.21 mₑ. At the edge's own wavevector, the next band of its spin lies 0.32 eV lower. Among the states within 0.1 eV of the edge, that vertical distance falls to about 0.20 eV."], "on_the_method": {"known_error": "We have no test on magnets or on bands as narrow as its holes', whose masses depend strongly on the functional and the U, and whose real carriers often hop as small polarons."}}, "run_times": {"this_property": ["r²SCAN+U single point with band energies, 6 runs (40 atoms, 96 k-points, spin-polarised): from 84 s (bands at 68 k-points) to 10 min (bands at 320 k-points) on 16 vCPUs, summing to 32 min.", "BoltzTraP2, band interpolation and Boltzmann transport (40 atoms, 10 bands, 534 irreducible k-points): 5 s on 4 vCPUs (AMD EPYC).", "Together these used 8.5 vCPU-hours."]}}